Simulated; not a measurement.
{"formula": "La5Ru3Al2", "space_group": "I2_13", "property": "phonon-limited electrical resistivity", "method": {"name": "Harmonic phonons and their coupling to the electrons by linear response in r²SCAN, without spin–orbit coupling, and then the Boltzmann equation, whose result our own script scales to the converged plasma energy", "program": "dft", "known_error": "In our tests it gave 0.35 to 1.6 times the measured resistivities of 37 compounds, and typically 0.85 times."}, "notes": ["The mesh of phonons stands for a supercell 17 Å wide. The electrons' smearing of 0.4 eV, with which the phonons were calculated, can hide a weak charge-density wave. For the sums over the Fermi surface, the phonons and their coupling were interpolated onto a much denser mesh.", "In our tests on 20 superconductors, λ in r²SCAN was typically 1.5 times the value inferred from experiment."], "caution": "Some of these results are doubtful; see the notes after them.", "values": {"resistivity_300K_microohm_cm": 200, "resistivity_rise_300K_percent_per_K": 0.34, "resistivity_77K_microohm_cm": 42, "resistivity_of_8nm_wire_along_best_of_three_axes_300K_microohm_cm": 230, "current_weighted_mean_free_path_300K_nm": 1.7, "drude_lifetime_300K_fs": 5.6, "electronic_thermal_conductivity_by_wiedemann_franz_300K_W_per_m_K": 3.7, "plasma_energy_eV": 2.1, "root_mean_square_fermi_speed_1e6_m_per_s": 0.26, "states_of_both_spins_at_fermi_level_per_eV_per_atom": 0.61, "electron_phonon_coupling_lambda": 0.66, "transport_electron_phonon_coupling": 0.67, "phonon_energy_below_which_half_of_the_transport_coupling_lies_meV": 8.8, "phonon_energy_below_which_half_of_the_resistivity_at_77K_lies_meV": 8.3}, "structure": {"cell": {"a": 9.952}, "sites": [["La", "8a", 0.1049, 0.1049, 0.1049], ["La", "12b", 0.4405, 0, 0.25], ["Ru", "12b", 0.8655, 0, 0.25], ["Al", "8a", 0.2924, 0.2924, 0.2924]], "relaxed_in": "r²SCAN", "starting_structure": "a calculated one from the Materials Project"}, "ground_state": {"method": "r²SCAN", "program": "dft", "energy_above_hull_meV_per_atom": 0, "magnetic_order": "none"}, "notes_on_the_results": {"notes": ["In μΩ cm, the resistivity is 1207 times the transport coupling, λ_tr, over the square of the plasma energy in eV, times 0.98 for how fully 300 K excites the phonons, and times 1.10 for the rest: the current favours the states that scatter least, and the bands change within kT of the Fermi level. The rise with temperature and the value at 77 K are by Ziman's formula, which at 77 K lay 10 to 80% above the full Boltzmann equation in our tests.", "The mean free path is so short that a real crystal's resistivity would begin to saturate, below the value given. The wire is a square one along an edge of the cubic cell, whose walls scatter every electron diffusely. Wires in other directions may differ: in our two tests on cubic metals, they gave up to 7% more in NiAl, and about twice as much in ReO₃.", "The mean free path isn't scaled to the converged plasma energy, and its convergence with the mesh for the Fermi surface wasn't checked. With an eighth of the points on the mesh for the Fermi surface, the resistivity comes out 1% lower, and the wire's differs by 1%. The full mesh's density of states is within 3% of the converged one. The phonons' own mesh wasn't refined."]}, "run_times": {"this_property": ["r²SCAN single point (20 atoms, 3×3×3 k-mesh): 23 s on 4 vCPUs (Intel Xeon).", "r²SCAN single point (20 atoms, 6×6×6 k-mesh): 15 s on 16 vCPUs (Intel Xeon).", "r²SCAN relaxation (20 atoms, 5×5×5 k-mesh, 2 steps): 13 s on 16 vCPUs (AMD EPYC).", "r²SCAN DFPT electron–phonon coupling with its ground state, Boltzmann resistivity and Eliashberg equations (20 atoms, 4×4×4 k-mesh, 2×2×2 q-mesh, 10×10×10 fine k- and q-mesh): 25 min on 60 vCPUs (Intel Xeon).", "Together these used 25 vCPU-hours."]}}